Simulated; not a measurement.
{"material": "HfPt₃ on 4H-SiC(0001)", "family": "contacts to silicon carbide", "design": {"semiconductor": "4H-SiC", "face": "(0001)", "contact": "HfPt3"}, "name": "HfPt₃ on 4H-SiC(0001)", "semiconductor": "4H-SiC", "semiconductor_face": "(0001)", "contact": "HfPt3", "contact_structure": "relaxed from COD 1523507", "contact_space_group": "P6_3/mmc", "spin": "none, so any magnetic order is left out", "terminating_element": null, "segregated_element": null, "method": "Periodic cells of alternating semiconductor and contact, each with two interfaces and its own orientation of the contact, which takes the strain. The learned potential PET-MAD chose each cell's endings and arrangement. Our DFT code then relaxed all but the semiconductor's middle in r²SCAN (PAW, 480 eV). A barrier joins r²SCAN's Fermi level to the bulk's HSE06 band edges through the electrostatic potential in that middle, with spin–orbit coupling in the valence edge. It is the named face's, and the interface energy is the mean of that face's and the opposite one's. The interface energy is against the bulk semiconductor and the strained contact, whose strain energy is the learned potential's, at the chemical potentials given, which are in the middle of any range that is left free, and against the pure element for any added atoms. That with no reservoir has each cell at the potentials that favour it least, of those that the two crystals allow. A relaxation has settled once its forces are under 0.12 eV/Å and the next step promises under 0.03 eV, or once they are under 0.35 eV/Å and two steps have gained under 0.03 eV.", "check_against_measurements": {"summary": "This method failed its comparison with measurements on such contacts. Against 8 published barriers of cleanly laid or reacted contacts on bare 6H-SiC, it was 0.39 eV off (root mean square), and 0.18 eV too high on average. Seven more, on oxygen-covered 3C-SiC, were 0.71 eV too low. Over all 15, the difference between two contacts was 0.51 eV off, which is worse than the 0.41 eV of predicting none, and had the right sign in only 12 of 23 pairs that differ by 0.2 eV or more. Most compounds, and interface energies, are unchecked. The calculated gaps are 0.11 to 0.14 eV under the measured ones in Hara's thesis (Kyoto University). So these values are this method's, and aren't known to be a real contact's.", "properties": {}}, "notes": ["with one cell, the barrier is that of the arrangement found, and another search could give a different one", "on this polar face the barrier is rough, as the potential's slope in the semiconductor's middle is followed in a straight line to the face", "every interface is clean and at 0 K; the search lets the outer 3 to 4 Å of each crystal mix, which for a reactive metal can take up most or all of the contact, as that may be only 11 Å thick", "the search is short and can miss the lowest arrangement, and the barriers have no image lowering or band bending", "the k-mesh is shifted to leave out the zone's centre, so states at a band's very edge aren't sampled; a negative barrier means that the Fermi level lies in the band, and its size is rough", "VASP supplied the band edges' small steps from the k-mesh to the true extrema, and the spin–orbit shift", "the search could add or remove outer atoms, so the element that meets the contact needn't be the one that usually ends this face"], "electron_barrier_eV": 1.77, "hole_barrier_eV": 1.37, "hse06_band_gap_eV": 3.14, "interface_energy_J_per_m2": 1.47, "interface_energy_with_no_reservoir_J_per_m2": 2.5, "values_are": "means over the cells", "cells_without_a_result": 0, "barrier_standard_error_eV": 0.27, "barrier_standard_error_is": "from the 0.27 eV by which such a contact's cells usually scatter", "chemical_potentials_against_the_elements_eV": {"Si": -0.36, "C": -0.36, "Hf": -2.3, "Pt": -0.77}, "cells": [{"contact_face": "(10-10)", "contact_strains_percent": [-0.3, -6.0], "area_angstrom2": 49.2, "formula": "C48Hf12Pt41Si55", "electron_barrier_eV": 1.77, "hole_barrier_eV": 1.37, "interface_energy_J_per_m2": 1.47, "rough_electron_barrier_at_the_opposite_face_eV": 1.08, "k_mesh": [6, 4, 1], "largest_force_eV_per_angstrom": 0.114, "relaxation_settled": true, "thickest_mixed_layer_angstrom": 0.4, "contact_atoms": 53, "contact_atoms_over_3.6_angstrom_from_the_semiconductors": 35, "structure_from_the_learned_potential": {"lattice_angstrom": [[0.0, 5.327, 0.0], [-9.227, 0.0, 0.0], [-3.077, 0.421, 39.564]], "species": ["Hf", "Hf", "Pt", "Pt", "Pt", "Pt", "Hf", "Pt", "Pt", "Pt", "Pt", "Pt", "Si", "Si", "Si", "Si", "Si", "Si", "C", "C", "C", "C", "C", "C", "Si", "Si", "Si", "Si", "Si", "Si", "C", "C", "C", "C", "C", "C", "Si", "Si", "Si", "Si", "Si", "Si", "C", "C", "C", "C", "C", "C", "Si", "Si", "Si", "Si", "Si", "Si", "C", "C", "C", "C", "C", "C", "Si", "Si", "Si", "Si", "Si", "Si", "C", "C", "C", "C", "C", "C", "Si", "Si", "Si", "Si", "Si", "Si", "C", "C", "C", "C", "C", "C", "Si", "Si", "Si", "Si", "Si", "Si", "C", "C", "C", "C", "C", "C", "Si", "Si", "Si", "Si", "Si", "Si", "C", "C", "C", "C", "C", "C", "Si", "Si", "Si", "Si", "Si", "Si", "Pt", "Pt", "Pt", "Pt", "Si", "Pt", "Pt", "Hf", "Pt", "Pt", "Pt", "Pt", "Hf", "Hf", "Pt", "Pt", "Hf", "Pt", "Pt", "Pt", "Pt", "Pt", "Pt", "Hf", "Pt", "Pt", "Pt", "Pt", "Hf", "Hf", "Pt", "Pt", "Hf", "Pt", "Pt", "Pt", "Pt", "Pt", "Pt", "Hf", "Pt", "Pt"], "cartesian_positions_angstrom": [[-5.283, 2.316, -13.89], [-0.868, 2.315, -13.891], [-0.778, 4.93, -13.879], [-5.372, 4.93, -13.881], [-3.075, 0.812, -13.063], [-7.693, 2.262, -12.491], [-7.688, 5.067, -12.387], [-3.074, 3.159, -11.304], [-1.025, 0.971, -11.261], [-5.125, 0.968, -11.262], [-5.78, 3.648, -11.154], [-0.37, 3.652, -11.151], [-3.074, 1.422, -9.823], [-7.687, 4.045, -9.74], [-4.283, 4.624, -9.728], [-1.868, 4.625, -9.724], [-8.845, 1.833, -9.684], [-6.536, 1.831, -9.687], [-3.076, 1.776, -7.932], [-7.69, 4.431, -7.878], [-4.603, 4.445, -7.875], [-1.55, 4.445, -7.872], [-9.228, 1.77, -7.845], [-6.152, 1.77, -7.846], [-4.609, 0.894, -7.247], [-0.01, 3.552, -7.245], [-6.141, 3.552, -7.246], [-1.543, 0.894, -7.246], [-3.076, 3.54, -7.251], [-7.69, 0.876, -7.22], [-9.23, 3.555, -5.355], [-1.542, 0.89, -5.356], [-6.149, 3.555, -5.355], [-7.689, 0.882, -5.341], [-3.075, 3.543, -5.36], [-4.61, 0.889, -5.356], [-7.69, 4.437, -4.717], [-9.229, 1.776, -4.721], [-4.611, 4.439, -4.723], [-6.15, 1.776, -4.721], [-1.54, 4.44, -4.723], [-3.076, 1.774, -4.718], [-7.69, 4.44, -2.836], [-9.227, 1.776, -2.836], [-4.614, 4.44, -2.836], [-6.152, 1.776, -2.836], [-1.538, 4.44, -2.836], [-3.076, 1.776, -2.836], [-6.152, 5.327, -2.205], [-7.69, 2.664, -2.205], [-3.076, 5.327, -2.205], [-4.614, 2.664, -2.205], [0.0, 0.0, -2.205], [-1.538, 2.664, -2.205], [-6.152, 5.327, -0.312], [-7.69, 2.664, -0.312], [-3.076, 5.327, -0.312], [-4.614, 2.664, -0.312], [0.0, 0.0, -0.312], [-1.538, 2.664, -0.312], [-7.69, 4.44, 0.312], [-9.227, 1.776, 0.312], [-4.614, 4.44, 0.312], [-6.152, 1.776, 0.312], [-1.538, 4.44, 0.312], [-3.076, 1.776, 0.312], [-7.69, 4.44, 2.199], [-9.227, 1.776, 2.199], [-4.614, 4.44, 2.199], [-6.152, 1.776, 2.199], [-1.538, 4.44, 2.199], [-3.076, 1.776, 2.199], [-9.227, 3.552, 2.83], [-1.538, 0.888, 2.83], [-6.152, 3.552, 2.83], [-7.69, 0.888, 2.83], [-3.076, 3.552, 2.83], [-4.614, 0.888, 2.83], [-9.224, 3.556, 4.724], [-1.537, 0.891, 4.724], [-6.151, 3.545, 4.726], [-7.689, 0.887, 4.726], [-3.078, 3.556, 4.724], [-4.613, 0.888, 4.726], [-7.681, 4.44, 5.353], [-9.226, 1.781, 5.346], [-4.621, 4.44, 5.352], [-6.151, 1.767, 5.358], [-1.537, 4.44, 5.344], [-3.075, 1.781, 5.345], [-3.079, 1.785, 7.232], [-9.224, 1.786, 7.232], [-1.537, 4.438, 7.231], [-7.671, 4.442, 7.243], [-4.631, 4.444, 7.242], [-6.15, 1.766, 7.253], [-9.212, 5.331, 7.835], [-3.089, 5.33, 7.834], [-1.538, 2.659, 7.874], [-7.681, 2.668, 7.871], [-4.62, 2.67, 7.871], [-6.152, 5.331, 7.931], [-3.101, 5.329, 9.7], [-9.202, 5.328, 9.701], [-7.678, 2.675, 9.755], [-4.624, 2.674, 9.755], [-1.538, 2.653, 9.803], [-6.151, 0.008, 9.902], [-1.538, 4.484, 10.287], [-9.183, 1.755, 10.392], [-3.118, 1.756, 10.393], [-6.151, 1.826, 10.477], [-7.722, 4.421, 10.471], [-4.578, 4.421, 10.47], [-1.54, 5.065, 12.503], [-3.561, 1.51, 12.733], [-8.747, 1.509, 12.734], [-6.154, 2.492, 12.798], [-1.538, 2.742, 12.884], [-8.24, 4.21, 12.792], [-4.066, 4.212, 12.794], [-6.154, 0.107, 13.848], [-1.541, 1.31, 14.853], [-1.54, 4.006, 14.951], [-3.905, 0.042, 15.522], [-8.405, 0.042, 15.525], [-8.38, 2.702, 15.474], [-3.93, 2.702, 15.471], [-6.153, 1.36, 16.391], [-6.154, 4.056, 16.399], [-1.541, 0.04, 17.323], [-1.539, 2.691, 17.322], [-3.865, 4.029, 18.062], [-8.442, 4.028, 18.062], [-8.442, 1.377, 18.068], [-3.867, 1.378, 18.069], [-6.154, 0.039, 18.912], [-6.155, 2.704, 18.968], [-1.54, 1.39, 19.757], [-1.539, 4.023, 19.758], [-3.85, 2.707, 20.612], [-8.457, 2.707, 20.613], [-8.453, 0.042, 20.596], [-3.854, 0.042, 20.595], [-6.152, 4.016, 21.467], [-6.153, 1.372, 21.466], [-1.541, 2.719, 22.24], [-1.539, 0.058, 22.278], [-3.866, 1.375, 23.134], [-8.439, 1.375, 23.133], [-8.45, 4.042, 23.146], [-3.857, 4.043, 23.147], [-6.153, 2.708, 23.922], [-6.153, 0.022, 24.076], [-1.539, 4.108, 24.732], [-1.538, 1.41, 24.706]]}, "structure_relaxed_in_r2scan": {"lattice_angstrom": [[0.0, 5.327, 0.0], [-9.227, 0.0, 0.0], [-3.078, 0.418, 39.62]], "species": ["Hf", "Hf", "Pt", "Pt", "Pt", "Pt", "Hf", "Pt", "Pt", "Pt", "Pt", "Pt", "Si", "Si", "Si", "Si", "Si", "Si", "C", "C", "C", "C", "C", "C", "Si", "Si", "Si", "Si", "Si", "Si", "C", "C", "C", "C", "C", "C", "Si", "Si", "Si", "Si", "Si", "Si", "C", "C", "C", "C", "C", "C", "Si", "Si", "Si", "Si", "Si", "Si", "C", "C", "C", "C", "C", "C", "Si", "Si", "Si", "Si", "Si", "Si", "C", "C", "C", "C", "C", "C", "Si", "Si", "Si", "Si", "Si", "Si", "C", "C", "C", "C", "C", "C", "Si", "Si", "Si", "Si", "Si", "Si", "C", "C", "C", "C", "C", "C", "Si", "Si", "Si", "Si", "Si", "Si", "C", "C", "C", "C", "C", "C", "Si", "Si", "Si", "Si", "Si", "Si", "Pt", "Pt", "Pt", "Pt", "Si", "Pt", "Pt", "Hf", "Pt", "Pt", "Pt", "Pt", "Hf", "Hf", "Pt", "Pt", "Hf", "Pt", "Pt", "Pt", "Pt", "Pt", "Pt", "Hf", "Pt", "Pt", "Pt", "Pt", "Hf", "Hf", "Pt", "Pt", "Hf", "Pt", "Pt", "Pt", "Pt", "Pt", "Pt", "Hf", "Pt", "Pt"], "cartesian_positions_angstrom": [[-5.275, 2.32, -13.909], [-0.877, 2.319, -13.909], [-0.771, 4.934, -13.921], [-5.381, 4.935, -13.922], [-3.076, 0.817, -13.078], [-7.689, 2.286, -12.539], [-7.689, 5.07, -12.438], [-3.075, 3.135, -11.259], [-1.017, 0.976, -11.277], [-5.135, 0.976, -11.278], [-5.784, 3.66, -11.167], [-0.366, 3.66, -11.167], [-3.076, 1.398, -9.812], [-7.689, 4.014, -9.728], [-4.28, 4.621, -9.724], [-1.871, 4.621, -9.724], [-8.851, 1.847, -9.689], [-6.528, 1.847, -9.689], [-3.076, 1.771, -7.92], [-7.689, 4.436, -7.881], [-4.603, 4.441, -7.873], [-1.549, 4.441, -7.873], [-9.227, 1.77, -7.843], [-6.152, 1.77, -7.844], [-4.609, 0.89, -7.247], [-0.008, 3.551, -7.245], [-6.144, 3.551, -7.245], [-1.543, 0.89, -7.247], [-3.076, 3.539, -7.248], [-7.69, 0.881, -7.219], [-9.23, 3.555, -5.35], [-1.541, 0.889, -5.352], [-6.149, 3.555, -5.35], [-7.689, 0.882, -5.335], [-3.076, 3.543, -5.352], [-4.61, 0.889, -5.352], [-7.689, 4.437, -4.719], [-9.23, 1.776, -4.723], [-4.611, 4.439, -4.724], [-6.149, 1.776, -4.722], [-1.54, 4.44, -4.724], [-3.076, 1.773, -4.72], [-7.69, 4.44, -2.836], [-9.227, 1.776, -2.836], [-4.614, 4.44, -2.836], [-6.152, 1.776, -2.836], [-1.538, 4.44, -2.836], [-3.076, 1.776, -2.836], [-6.152, 5.327, -2.205], [-7.69, 2.664, -2.205], [-3.076, 5.327, -2.205], [-4.614, 2.664, -2.205], [0.0, 0.0, -2.205], [-1.538, 2.664, -2.205], [-6.152, 5.327, -0.312], [-7.69, 2.664, -0.312], [-3.076, 5.327, -0.312], [-4.614, 2.664, -0.312], [0.0, 0.0, -0.312], [-1.538, 2.664, -0.312], [-7.69, 4.44, 0.312], [-9.227, 1.776, 0.312], [-4.614, 4.44, 0.312], [-6.152, 1.776, 0.312], [-1.538, 4.44, 0.312], [-3.076, 1.776, 0.312], [-7.69, 4.44, 2.199], [-9.227, 1.776, 2.199], [-4.614, 4.44, 2.199], [-6.152, 1.776, 2.199], [-1.538, 4.44, 2.199], [-3.076, 1.776, 2.199], [-9.227, 3.552, 2.83], [-1.538, 0.888, 2.83], [-6.152, 3.552, 2.83], [-7.69, 0.888, 2.83], [-3.076, 3.552, 2.83], [-4.614, 0.888, 2.83], [-9.224, 3.554, 4.719], [-1.538, 0.888, 4.721], [-6.152, 3.545, 4.719], [-7.689, 0.887, 4.722], [-3.079, 3.554, 4.719], [-4.614, 0.887, 4.722], [-7.68, 4.439, 5.349], [-9.228, 1.781, 5.346], [-4.622, 4.439, 5.349], [-6.152, 1.768, 5.357], [-1.538, 4.436, 5.345], [-3.076, 1.781, 5.346], [-3.077, 1.784, 7.227], [-9.226, 1.784, 7.227], [-1.538, 4.433, 7.226], [-7.674, 4.44, 7.232], [-4.63, 4.439, 7.232], [-6.152, 1.766, 7.25], [-9.214, 5.329, 7.831], [-3.089, 5.329, 7.831], [-1.538, 2.656, 7.882], [-7.684, 2.668, 7.868], [-4.619, 2.668, 7.868], [-6.152, 5.326, 7.924], [-3.099, 5.328, 9.689], [-9.203, 5.328, 9.689], [-7.68, 2.67, 9.752], [-4.622, 2.671, 9.752], [-1.538, 2.654, 9.811], [-6.152, -0.002, 9.891], [-1.537, 4.488, 10.295], [-9.182, 1.748, 10.397], [-3.122, 1.747, 10.396], [-6.151, 1.812, 10.451], [-7.731, 4.42, 10.468], [-4.573, 4.421, 10.469], [-1.539, 5.068, 12.512], [-3.568, 1.502, 12.737], [-8.737, 1.502, 12.738], [-6.152, 2.512, 12.733], [-1.538, 2.75, 12.875], [-8.24, 4.208, 12.805], [-4.065, 4.209, 12.806], [-6.153, 0.134, 13.849], [-1.54, 1.312, 14.816], [-1.54, 4.028, 14.946], [-3.904, 0.054, 15.517], [-8.402, 0.054, 15.516], [-8.385, 2.711, 15.518], [-3.924, 2.711, 15.516], [-6.154, 1.36, 16.43], [-6.154, 4.066, 16.422], [-1.54, 0.043, 17.31], [-1.54, 2.688, 17.322], [-3.867, 4.032, 18.072], [-8.439, 4.032, 18.073], [-8.442, 1.378, 18.078], [-3.866, 1.378, 18.078], [-6.154, 0.042, 18.937], [-6.153, 2.707, 18.982], [-1.54, 1.391, 19.749], [-1.54, 4.018, 19.743], [-3.849, 2.708, 20.625], [-8.457, 2.708, 20.625], [-8.455, 0.041, 20.617], [-3.852, 0.041, 20.616], [-6.153, 4.01, 21.51], [-6.153, 1.373, 21.495], [-1.54, 2.721, 22.257], [-1.54, 0.062, 22.296], [-3.875, 1.372, 23.152], [-8.431, 1.371, 23.152], [-8.446, 4.04, 23.158], [-3.86, 4.04, 23.157], [-6.153, 2.704, 23.939], [-6.153, 0.017, 24.132], [-1.54, 4.102, 24.732], [-1.54, 1.412, 24.717]]}}], "notes_on_the_results": {"notes": ["the search could add or remove atoms at the chemical potentials given, as if from a reservoir, and the interface energy includes what that gained; had the two crystals been their only source, with pure elements left over, the same cells would give 2.50 J/m², or less if those elements reacted in turn"]}, "run_times": ["structure search with the learned potential PET-MAD, 2 runs (82 to 156 atoms): 733 to 1,437 s each on 16 vCPUs (AMD EPYC).", "r²SCAN relaxation in our DFT code (156 atoms): 188 s on 16 vCPUs (AMD EPYC).", "r²SCAN single point in our DFT code (156 atoms): 691 s on 16 vCPUs (AMD EPYC)."]}